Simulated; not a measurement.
{"material": "TiB on InAs(001)", "family": "metallic compounds on III–V and II–VI semiconductors", "design": {"semiconductor": "InAs", "face": "(001)", "contact": "TiB"}, "name": "TiB on InAs(001)", "semiconductor": "InAs", "semiconductor_face": "(001)", "contact": "TiB", "contact_structure": "relaxed from COD 9008946", "contact_space_group": "Pnma", "spin": "none, so any magnetic order is left out", "terminating_element": null, "segregated_element": null, "method": "Periodic cells of alternating semiconductor and contact, each with two interfaces and its own orientation of the contact, which takes the strain. The learned potential PET-MAD chose each cell's endings and arrangement. Our DFT code then relaxed all but the semiconductor's middle in r²SCAN (PAW, 480 eV). A barrier joins r²SCAN's Fermi level to the bulk's HSE06 band edges through the electrostatic potential in that middle, with spin–orbit coupling in the valence edge. It and the interface energy are means of the cell's two interfaces. The interface energy is against the bulk semiconductor and the strained contact, whose strain energy is the learned potential's, at the chemical potentials given, which are in the middle of any range that is left free, and against the pure element for any added atoms. That with no reservoir has each cell at the potentials that favour it least, of those that the two crystals allow. A relaxation has settled once its forces are under 0.12 eV/Å and the next step promises under 0.03 eV, or once they are under 0.35 eV/Å and two steps have gained under 0.03 eV.", "check_against_measurements": {"summary": "This method failed its comparison with measurements on such contacts. Against 47 published barriers of cleanly laid contacts on III–V crystals, nearly all pure metals and two on an antimony-covered face, it was 0.30 eV off (root mean square), and 0.19 eV too low on average. The difference between two contacts on one crystal was 0.22 eV off, which is worse than the 0.17 eV of predicting none, though the difference between two semiconductors under one metal did beat that. These compounds, the ordered alloys and interface energies are unchecked. So these values are this method's, and aren't known to be a real contact's.", "properties": {}}, "notes": ["arsenic's chemical potential is against its layers as r²SCAN relaxed them, which lie much further apart than in grey arsenic", "every interface is clean and at 0 K; the search lets the outer 3 to 4 Å of each crystal mix, which for a reactive metal can take up most or all of the contact, as that may be only 11 Å thick", "the search is short and can miss the lowest arrangement, and the barriers have no image lowering or band bending", "the k-mesh is shifted to leave out the zone's centre, so states at a band's very edge aren't sampled; a negative barrier means that the Fermi level lies in the band, and its size is rough", "VASP supplied the band edges' small steps from the k-mesh to the true extrema, and the spin–orbit shift"], "caution": "Some of these results are doubtful; see the notes after them.", "electron_barrier_eV": -0.16, "hole_barrier_eV": 0.41, "hse06_band_gap_eV": 0.25, "interface_energy_J_per_m2": 0.73, "interface_energy_with_no_reservoir_J_per_m2": 1.86, "values_are": "means over the cells", "cells_without_a_result": 0, "barrier_standard_error_eV": 0.1, "barrier_standard_error_is": "from the 0.14 eV by which such a contact's cells usually scatter", "chemical_potentials_against_the_elements_eV": {"In": -0.39, "As": -0.39, "Ti": -0.9, "B": -0.9}, "cells": [{"contact_face": "(001)", "contact_strains_percent": [0.2, 0.1], "area_angstrom2": 37.3, "formula": "As17B20In15Ti24", "electron_barrier_eV": -0.22, "hole_barrier_eV": 0.47, "interface_energy_J_per_m2": 0.67, "rough_electron_barriers_at_the_semiconductors_upper_and_lower_faces_from_the_field_in_its_middle_eV": [-0.14, -0.3], "k_mesh": [4, 4, 1], "largest_force_eV_per_angstrom": 0.08, "relaxation_settled": true, "thickest_mixed_layer_angstrom": 0.0, "contact_atoms": 44, "contact_atoms_over_3.6_angstrom_from_the_semiconductors": 26, "structure_from_the_learned_potential": {"lattice_angstrom": [[4.319, 4.319, 0.0], [-4.319, 4.319, 0.0], [-3.462, -0.762, 36.942]], "species": ["Ti", "Ti", "B", "B", "B", "B", "Ti", "Ti", "Ti", "Ti", "As", "As", "In", "As", "In", "In", "As", "As", "In", "In", "As", "As", "In", "In", "As", "As", "In", "In", "As", "As", "In", "In", "As", "As", "In", "In", "As", "As", "In", "In", "As", "As", "Ti", "Ti", "Ti", "Ti", "B", "B", "B", "B", "Ti", "Ti", "Ti", "Ti", "B", "B", "B", "B", "Ti", "Ti", "Ti", "Ti", "B", "B", "B", "B", "Ti", "Ti", "Ti", "Ti", "B", "B", "B", "B", "Ti", "Ti"], "cartesian_positions_angstrom": [[1.306, 5.118, -14.406], [-0.85, 2.961, -14.404], [1.13, 7.476, -14.315], [-1.039, 5.293, -14.298], [-0.184, 6.605, -13.485], [-2.359, 4.477, -13.485], [1.794, 2.477, -13.302], [3.932, 4.64, -13.29], [-2.661, 2.708, -12.073], [-0.557, 4.772, -11.98], [-0.183, 2.326, -11.848], [-0.788, 7.199, -11.438], [2.021, 4.938, -10.198], [-2.239, 3.951, -9.922], [4.223, 4.34, -8.435], [-0.154, 4.272, -8.377], [0.018, 2.139, -6.857], [-0.016, 6.478, -6.912], [-2.16, 2.16, -5.344], [2.16, 2.16, -5.344], [-2.16, 4.319, -3.818], [2.16, 4.319, -3.818], [4.319, 4.319, -2.29], [0.0, 4.319, -2.29], [0.0, 2.16, -0.764], [0.0, 6.478, -0.764], [-2.16, 2.16, 0.764], [2.16, 2.16, 0.764], [-2.16, 4.319, 2.29], [2.16, 4.319, 2.29], [4.319, 4.319, 3.818], [0.0, 4.319, 3.818], [0.0, 2.16, 5.344], [0.0, 6.478, 5.344], [2.148, 6.463, 6.863], [-2.149, 6.501, 6.874], [-2.151, 4.312, 8.398], [2.133, 4.331, 8.435], [0.033, 0.375, 9.92], [-0.054, 3.969, 10.005], [-1.788, 6.161, 11.556], [-2.367, 2.394, 11.911], [2.273, 4.276, 12.202], [0.085, 2.11, 12.24], [-0.033, 6.555, 13.395], [-2.192, 4.398, 13.401], [-0.208, 0.252, 13.603], [1.945, 2.428, 13.607], [2.804, 3.74, 14.432], [0.628, 1.563, 14.438], [-1.723, 1.764, 14.52], [0.445, 3.92, 14.536], [-1.688, 6.053, 15.686], [-3.854, 3.9, 15.702], [0.639, 5.886, 15.793], [-1.52, 3.727, 15.794], [-0.182, 4.546, 16.707], [-2.34, 2.385, 16.699], [2.16, 4.364, 16.81], [-0.0, 2.204, 16.81], [-0.002, 6.526, 17.971], [-2.162, 4.365, 17.973], [1.976, 2.389, 18.079], [-0.183, 0.23, 18.079], [2.797, 3.727, 18.987], [0.637, 1.568, 18.987], [0.452, 3.91, 19.091], [-1.707, 1.75, 19.094], [-1.708, 6.07, 20.258], [-3.865, 3.91, 20.257], [0.634, 5.889, 20.362], [-1.524, 3.728, 20.357], [-0.186, 4.548, 21.271], [-2.343, 2.389, 21.272], [2.148, 4.372, 21.356], [-0.017, 2.221, 21.379]]}, "structure_relaxed_in_r2scan": {"lattice_angstrom": [[4.319, 4.319, 0.0], [-4.319, 4.319, 0.0], [-3.463, -0.761, 36.928]], "species": ["Ti", "Ti", "B", "B", "B", "B", "Ti", "Ti", "Ti", "Ti", "As", "As", "In", "As", "In", "In", "As", "As", "In", "In", "As", "As", "In", "In", "As", "As", "In", "In", "As", "As", "In", "In", "As", "As", "In", "In", "As", "As", "In", "In", "As", "As", "Ti", "Ti", "Ti", "Ti", "B", "B", "B", "B", "Ti", "Ti", "Ti", "Ti", "B", "B", "B", "B", "Ti", "Ti", "Ti", "Ti", "B", "B", "B", "B", "Ti", "Ti", "Ti", "Ti", "B", "B", "B", "B", "Ti", "Ti"], "cartesian_positions_angstrom": [[1.298, 5.119, -14.399], [-0.844, 2.961, -14.399], [1.128, 7.475, -14.314], [-1.032, 5.3, -14.299], [-0.18, 6.61, -13.477], [-2.361, 4.485, -13.477], [1.795, 2.476, -13.282], [3.946, 4.636, -13.267], [-2.654, 2.733, -12.057], [-0.564, 4.76, -12.002], [-0.184, 2.319, -11.82], [-0.757, 7.174, -11.427], [2.034, 4.889, -10.293], [-2.249, 3.931, -9.879], [4.213, 4.364, -8.427], [-0.14, 4.302, -8.386], [0.015, 2.169, -6.857], [-0.017, 6.492, -6.9], [-2.16, 2.16, -5.344], [2.16, 2.16, -5.344], [-2.16, 4.319, -3.818], [2.16, 4.319, -3.818], [4.319, 4.319, -2.29], [0.0, 4.319, -2.29], [0.0, 2.16, -0.764], [0.0, 6.478, -0.764], [-2.16, 2.16, 0.764], [2.16, 2.16, 0.764], [-2.16, 4.319, 2.29], [2.16, 4.319, 2.29], [4.319, 4.319, 3.818], [0.0, 4.319, 3.818], [0.0, 2.16, 5.344], [0.0, 6.478, 5.344], [2.148, 6.485, 6.874], [-2.148, 6.486, 6.886], [-2.16, 4.32, 8.43], [2.114, 4.335, 8.407], [-0.023, 0.412, 9.904], [-0.033, 3.923, 10.03], [-1.8, 6.165, 11.56], [-2.354, 2.397, 11.876], [2.279, 4.281, 12.188], [0.082, 2.099, 12.223], [-0.027, 6.555, 13.349], [-2.185, 4.392, 13.373], [-0.197, 0.24, 13.587], [1.95, 2.422, 13.591], [2.808, 3.728, 14.421], [0.641, 1.557, 14.432], [-1.718, 1.762, 14.511], [0.463, 3.902, 14.535], [-1.692, 6.058, 15.679], [-3.854, 3.901, 15.698], [0.647, 5.88, 15.793], [-1.516, 3.718, 15.792], [-0.181, 4.546, 16.698], [-2.341, 2.385, 16.704], [2.17, 4.361, 16.784], [0.004, 2.191, 16.783], [-0.0, 6.518, 17.953], [-2.156, 4.368, 17.961], [1.98, 2.385, 18.076], [-0.179, 0.225, 18.076], [2.795, 3.729, 18.97], [0.635, 1.571, 18.971], [0.457, 3.903, 19.096], [-1.705, 1.752, 19.091], [-1.705, 6.076, 20.26], [-3.87, 3.909, 20.259], [0.638, 5.884, 20.348], [-1.524, 3.729, 20.356], [-0.187, 4.557, 21.265], [-2.35, 2.392, 21.26], [2.154, 4.366, 21.349], [-0.004, 2.214, 21.378]]}}, {"contact_face": "(100)", "contact_strains_percent": [0.5, 0.2], "area_angstrom2": 56.0, "formula": "As29B32In24Ti40", "electron_barrier_eV": -0.1, "hole_barrier_eV": 0.35, "interface_energy_J_per_m2": 0.79, "k_mesh": [6, 4, 1], "largest_force_eV_per_angstrom": 0.085, "relaxation_settled": true, "thickest_mixed_layer_angstrom": 0.0, "contact_atoms": 72, "contact_atoms_over_3.6_angstrom_from_the_semiconductors": 48, "structure_from_the_learned_potential": {"lattice_angstrom": [[4.319, 4.319, 0.0], [-8.638, 4.319, 0.0], [-1.62, -0.537, 40.912]], "species": ["Ti", "Ti", "Ti", "Ti", "B", "B", "B", "B", "B", "B", "B", "B", "Ti", "Ti", "Ti", "Ti", "Ti", "Ti", "Ti", "Ti", "As", "As", "As", "As", "In", "In", "In", "As", "As", "As", "In", "In", "In", "As", "As", "As", "In", "In", "In", "As", "As", "As", "In", "In", "In", "As", "As", "As", "In", "In", "In", "As", "As", "As", "In", "In", "In", "As", "As", "As", "In", "In", "In", "As", "As", "As", "In", "In", "In", "As", "As", "As", "As", "Ti", "Ti", "Ti", "Ti", "Ti", "Ti", "Ti", "Ti", "B", "B", "B", "B", "B", "B", "B", "B", "Ti", "Ti", "Ti", "Ti", "Ti", "Ti", "Ti", "Ti", "B", "B", "B", "B", "B", "B", "B", "B", "Ti", "Ti", "Ti", "Ti", "Ti", "Ti", "Ti", "Ti", "B", "B", "B", "B", "B", "B", "B", "B", "Ti", "Ti", "Ti", "Ti"], "cartesian_positions_angstrom": [[1.358, 3.018, -17.739], [-4.043, 4.096, -17.739], [-1.883, 6.258, -17.736], [-0.804, 0.857, -17.731], [-5.747, 5.803, -16.827], [-0.352, 4.724, -16.823], [-3.584, 7.963, -16.819], [-2.512, 2.561, -16.819], [-4.231, 2.124, -16.433], [-7.466, 5.365, -16.43], [-5.307, 7.522, -16.428], [-2.074, 4.285, -16.426], [-3.741, 5.949, -15.683], [-0.506, 2.721, -15.682], [1.646, 4.867, -15.659], [-5.891, 3.808, -15.656], [0.023, 0.039, -14.709], [-1.053, 5.446, -14.701], [-3.223, 3.252, -14.698], [2.182, 2.188, -14.693], [-2.736, 7.057, -13.539], [0.509, 3.785, -13.537], [-1.548, 1.651, -13.532], [-4.774, 4.924, -13.529], [2.149, 2.136, -11.623], [-1.439, 6.517, -11.236], [-2.883, 2.11, -11.226], [-2.158, 4.316, -9.952], [2.16, 4.223, -9.943], [-6.474, 4.39, -9.932], [-0.007, 4.241, -8.386], [4.314, 4.316, -8.413], [-4.307, 4.391, -8.381], [-4.314, 6.512, -6.854], [-0.004, 2.12, -6.855], [0.002, 6.474, -6.92], [-2.16, 2.16, -5.344], [-2.16, 6.478, -5.344], [2.16, 2.16, -5.344], [-2.16, 4.319, -3.818], [-6.478, 4.319, -3.818], [2.16, 4.319, -3.818], [-4.319, 8.638, -2.29], [0.0, 4.319, -2.29], [-4.319, 4.319, -2.29], [0.0, 2.16, -0.764], [-4.319, 2.16, -0.764], [-4.319, 6.478, -0.764], [-2.16, 6.478, 0.764], [-6.478, 6.478, 0.764], [-2.16, 2.16, 0.764], [-6.478, 4.319, 2.29], [2.16, 4.319, 2.29], [-2.16, 4.319, 2.29], [0.0, 4.319, 3.818], [-4.319, 4.319, 3.818], [0.0, 0.0, 3.818], [-4.319, 2.16, 5.344], [-4.319, 6.478, 5.344], [0.0, 2.16, 5.344], [-6.52, 6.478, 6.863], [-2.161, 2.159, 6.866], [-2.119, 6.495, 6.859], [-2.09, 4.321, 8.398], [2.072, 4.326, 8.415], [-6.483, 4.324, 8.428], [-4.277, 5.056, 9.698], [-4.371, 7.932, 9.716], [-0.022, 4.328, 10.092], [-1.571, 6.048, 12.0], [1.616, 2.679, 12.004], [-0.531, 0.638, 12.006], [-3.751, 3.763, 12.007], [0.017, 4.352, 13.154], [-5.361, 5.438, 13.164], [-3.238, 7.593, 13.167], [-2.142, 2.2, 13.177], [-2.657, 4.894, 14.123], [2.72, 3.79, 14.126], [0.582, 1.639, 14.15], [-4.83, 2.722, 14.15], [-6.391, 4.291, 14.891], [-0.99, 3.207, 14.893], [1.166, 5.366, 14.892], [-4.232, 6.449, 14.897], [-1.432, 1.483, 15.285], [-4.668, 4.73, 15.285], [-2.513, 6.889, 15.288], [0.728, 3.646, 15.291], [-2.963, 3.022, 16.196], [-4.046, 8.42, 16.2], [-6.202, 6.26, 16.204], [-0.805, 5.178, 16.204], [-5.663, 3.563, 17.08], [-0.267, 2.482, 17.081], [-3.506, 5.723, 17.081], [1.893, 4.643, 17.082], [-7.367, 5.265, 17.99], [-1.968, 4.184, 17.988], [-5.207, 7.424, 17.99], [0.192, 6.344, 17.989], [-3.691, 3.748, 18.344], [1.706, 2.669, 18.346], [-1.533, 5.908, 18.345], [-0.453, 0.509, 18.346], [-5.392, 5.448, 19.246], [0.006, 4.368, 19.247], [-3.233, 7.608, 19.246], [-2.154, 2.209, 19.248], [-4.852, 2.748, 20.133], [0.546, 1.669, 20.134], [-2.693, 4.908, 20.132], [2.705, 3.828, 20.133], [-6.391, 4.289, 21.03], [-0.993, 3.209, 21.032], [-4.232, 6.448, 21.031], [1.167, 5.368, 21.033], [-4.667, 4.723, 21.387], [0.732, 3.644, 21.389], [-2.508, 6.883, 21.387], [-1.428, 1.484, 21.388], [-6.203, 6.261, 22.297], [-0.806, 5.181, 22.297], [-4.045, 8.42, 22.296], [-2.966, 3.02, 22.299]]}, "structure_relaxed_in_r2scan": {"lattice_angstrom": [[4.319, 4.319, 0.0], [-8.638, 4.319, 0.0], [-1.618, -0.538, 40.95]], "species": ["Ti", "Ti", "Ti", "Ti", "B", "B", "B", "B", "B", "B", "B", "B", "Ti", "Ti", "Ti", "Ti", "Ti", "Ti", "Ti", "Ti", "As", "As", "As", "As", "In", "In", "In", "As", "As", "As", "In", "In", "In", "As", "As", "As", "In", "In", "In", "As", "As", "As", "In", "In", "In", "As", "As", "As", "In", "In", "In", "As", "As", "As", "In", "In", "In", "As", "As", "As", "In", "In", "In", "As", "As", "As", "In", "In", "In", "As", "As", "As", "As", "Ti", "Ti", "Ti", "Ti", "Ti", "Ti", "Ti", "Ti", "B", "B", "B", "B", "B", "B", "B", "B", "Ti", "Ti", "Ti", "Ti", "Ti", "Ti", "Ti", "Ti", "B", "B", "B", "B", "B", "B", "B", "B", "Ti", "Ti", "Ti", "Ti", "Ti", "Ti", "Ti", "Ti", "B", "B", "B", "B", "B", "B", "B", "B", "Ti", "Ti", "Ti", "Ti"], "cartesian_positions_angstrom": [[1.346, 3.02, -17.762], [-4.048, 4.098, -17.762], [-1.889, 6.261, -17.761], [-0.807, 0.861, -17.752], [-5.755, 5.807, -16.835], [-0.357, 4.723, -16.854], [-3.589, 7.966, -16.835], [-2.513, 2.559, -16.852], [-4.234, 2.125, -16.46], [-7.474, 5.374, -16.433], [-5.314, 7.525, -16.432], [-2.079, 4.286, -16.45], [-3.76, 5.958, -15.677], [-0.508, 2.74, -15.678], [1.621, 4.864, -15.655], [-5.896, 3.824, -15.651], [0.03, 0.029, -14.696], [-1.051, 5.457, -14.717], [-3.221, 3.232, -14.72], [2.187, 2.186, -14.666], [-2.728, 7.047, -13.546], [0.49, 3.818, -13.53], [-1.541, 1.64, -13.545], [-4.739, 4.871, -13.528], [2.155, 2.143, -11.648], [-1.422, 6.525, -11.219], [-2.886, 2.103, -11.218], [-2.155, 4.315, -9.948], [2.164, 4.225, -9.928], [-6.473, 4.396, -9.921], [-0.003, 4.246, -8.388], [4.32, 4.316, -8.412], [-4.304, 4.386, -8.385], [-4.316, 6.508, -6.847], [-0.002, 2.126, -6.848], [0.001, 6.475, -6.9], [-2.16, 2.16, -5.344], [-2.16, 6.478, -5.344], [2.16, 2.16, -5.344], [-2.16, 4.319, -3.818], [-6.478, 4.319, -3.818], [2.16, 4.319, -3.818], [-4.319, 8.638, -2.29], [0.0, 4.319, -2.29], [-4.319, 4.319, -2.29], [0.0, 2.16, -0.764], [-4.319, 2.16, -0.764], [-4.319, 6.478, -0.764], [-2.16, 6.478, 0.764], [-6.478, 6.478, 0.764], [-2.16, 2.16, 0.764], [-6.478, 4.319, 2.29], [2.16, 4.319, 2.29], [-2.16, 4.319, 2.29], [0.0, 4.319, 3.818], [-4.319, 4.319, 3.818], [0.0, 0.0, 3.818], [-4.319, 2.16, 5.344], [-4.319, 6.478, 5.344], [0.0, 2.16, 5.344], [-6.518, 6.478, 6.87], [-2.159, 2.157, 6.867], [-2.119, 6.49, 6.869], [-2.086, 4.316, 8.389], [2.082, 4.327, 8.402], [-6.475, 4.325, 8.421], [-4.267, 5.063, 9.683], [-4.363, 7.916, 9.693], [-0.012, 4.32, 10.105], [-1.607, 6.06, 11.982], [1.662, 2.64, 11.989], [-0.524, 0.621, 12.005], [-3.736, 3.748, 12.005], [0.025, 4.349, 13.121], [-5.35, 5.426, 13.178], [-3.238, 7.596, 13.18], [-2.13, 2.187, 13.162], [-2.655, 4.908, 14.108], [2.706, 3.791, 14.107], [0.577, 1.651, 14.134], [-4.85, 2.722, 14.133], [-6.392, 4.292, 14.914], [-0.993, 3.211, 14.891], [1.16, 5.369, 14.89], [-4.232, 6.448, 14.914], [-1.434, 1.484, 15.294], [-4.667, 4.726, 15.31], [-2.513, 6.887, 15.311], [0.723, 3.648, 15.292], [-2.966, 3.023, 16.209], [-4.051, 8.42, 16.218], [-6.203, 6.263, 16.219], [-0.811, 5.185, 16.22], [-5.67, 3.57, 17.096], [-0.277, 2.49, 17.086], [-3.516, 5.728, 17.096], [1.883, 4.652, 17.086], [-7.372, 5.268, 18.0], [-1.971, 4.186, 17.997], [-5.211, 7.427, 18.0], [0.192, 6.344, 17.997], [-3.688, 3.745, 18.354], [1.706, 2.669, 18.354], [-1.531, 5.906, 18.357], [-0.454, 0.509, 18.354], [-5.387, 5.44, 19.257], [0.015, 4.36, 19.256], [-3.224, 7.602, 19.257], [-2.145, 2.199, 19.255], [-4.843, 2.74, 20.146], [0.555, 1.661, 20.15], [-2.685, 4.901, 20.148], [2.715, 3.821, 20.15], [-6.392, 4.289, 21.051], [-0.991, 3.206, 21.047], [-4.232, 6.447, 21.051], [1.169, 5.364, 21.051], [-4.671, 4.728, 21.406], [0.73, 3.645, 21.407], [-2.512, 6.887, 21.405], [-1.431, 1.485, 21.408], [-6.212, 6.273, 22.32], [-0.813, 5.19, 22.309], [-4.056, 8.429, 22.319], [-2.976, 3.027, 22.311]]}}], "notes_on_the_results": {"notes": ["in cells 1 and 2 the two interfaces together are rich in the semiconductor's anions, as the search could choose among a face's endings and add atoms; a real contact with fewer to draw on could have another barrier", "at electron barriers under 0.11 eV the Fermi level is inside r²SCAN's own conduction band, whose electrons may hold the barrier up", "the search could add or remove atoms at the chemical potentials given, as if from a reservoir, and the interface energy includes what that gained; had the two crystals been their only source, with pure elements left over, the same cells would give 1.86 J/m², or less if those elements reacted in turn"]}, "run_times": ["structure search with the learned potential PET-MAD, 2 runs (76 to 125 atoms): 657 to 1,050 s each on 16 vCPUs (AMD EPYC).", "r²SCAN relaxation in our DFT code, 2 runs (76 to 125 atoms): 38 to 115 s each on 16 vCPUs (AMD EPYC).", "r²SCAN single point in our DFT code (76 atoms): 238 s on 16 vCPUs (Intel Xeon).", "r²SCAN single point in our DFT code (125 atoms): 262 s on 16 vCPUs (AMD EPYC)."]}